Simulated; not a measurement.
{"formula": "Sr2CrZrO6", "space_group": "I4/m", "property": "altermagnetism and spin splitting", "method": {"name": "r²SCAN+U (U = 1 eV on Cr)", "program": "dft", "known_error": "Its classing of a given order agreed with a second analysis for all 137 antiferromagnets in our tests, so it is as sure as the calculated order and structure."}, "notes": ["The remaining notes are on the crystal's structure and ground state.", "r²SCAN+U can choose the wrong magnetic order, or give one to a crystal that really has none.", "With a U, an order of the d orbitals can distort a crystal far more than it really does."], "caution": "The crystal's structure or ground state is in some doubt; see the notes after the results.", "structure": {"cell": {"a": 5.556, "c": 8.095}, "sites": [["Sr", "4d", 0, 0.5, 0.25], ["Cr", "2a", 0, 0, 0], ["Zr", "2b", 0, 0, 0.5], ["O", "4e", 0, 0, 0.2442], ["O", "8h", 0.201, 0.2748, 0]], "relaxed_in": "r²SCAN+U (U = 1 eV on Cr)", "starting_structure": "a calculated one from the Materials Project"}, "values": {"is_altermagnet": false, "largest_spin_moment_within_a_sphere_μB": 1.66}, "ground_state": {"method": "r²SCAN+U", "program": "dft", "energy_above_hull_meV_per_atom": 25, "magnetic_order": "antiferromagnetic"}, "notes_on_the_results": {"notes": ["In the calculated order, spins are parallel out to 5.56 Å, and opposed in all of the Cr–Cr pairs at 5.64 Å and in none at 7.86 Å. The real crystal's pattern can be another.", "It isn't an altermagnet, since a translation takes one spin's atoms to the other's, which makes the two spins' bands the same at every k-point. None of the orders that were searched is one.", "The remaining notes are on the crystal's structure and ground state.", "The crystal's relaxation began in space group I4/mmm with 10 atoms in the primitive cell, and didn't keep that symmetry.", "Against the structure on which the magnetic orders were first compared, the lowest one's relaxation strains the crystal by up to 1.6% and shifts atoms by up to 0.21 Å.", "In our tests on oxides of tetravalent or pentavalent Cr, so narrow a gap in r²SCAN with a U was typically a quarter of HSE06's. So it may be several times too narrow, though the only one that we could set against measurement was too wide."]}}